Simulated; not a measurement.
{"formula": "Hf2Cr4Si5", "space_group": "Ibam", "property": "a calculation that gave no result", "of": {"calculation": "magnetocrystalline anisotropy", "settings": {"functional": "r2SCAN", "self-consistent": false}}, "method": {"name": "magnetocrystalline anisotropy, for the crystal as relaxed in r²SCAN", "program": "dft"}, "notes": ["The remaining notes are on the crystal's structure and ground state.", "r²SCAN can give a metal moments that are too large, or that the real one lacks, and can choose the wrong order."], "caution": "The crystal's structure or ground state is in some doubt; see the notes after the results.", "structure": {"cell": {"a": 7.608, "b": 16.054, "c": 4.935}, "sites": [["Hf", "8j", 0.1217, 0.1418, 0], ["Cr", "8g", 0, 0.3089, 0.25], ["Cr", "8j", 0.2467, 0.4388, 0], ["Si", "4a", 0, 0, 0.25], ["Si", "8j", 0.0748, 0.5636, 0], ["Si", "8j", 0.2064, 0.7883, 0]], "relaxed_in": "r²SCAN", "starting_structure": "a calculated one from the Materials Project"}, "ground_state": {"method": "r²SCAN", "program": "dft", "energy_above_hull_meV_per_atom": 0, "magnetic_order": "antiferromagnetic"}, "notes_on_the_results": {"notes": ["The anisotropy is not settled, since the spins' response to spin–orbit coupling comes out unstable. An unstable response may be the method's fault, or the calculated collinear order may be no minimum.", "The remaining notes are on the crystal's structure and ground state.", "In its magnetic order, a distortion shifts atoms by up to 0.03 Å, which is averaged out in the structure that is given."]}, "run_times": {"this_calculation": ["r²SCAN single point with force-theorem magnetic anisotropy, stopped by an error, 3 runs (22 atoms, 135 k-points, spin-polarised): 5.2 to 11 min each on 16 vCPUs (Intel Xeon), summing to 23 min."]}}